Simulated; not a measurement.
{"formula": "LaSe2F", "space_group": "Pm", "property": "effective masses", "method": {"name": "r²SCAN+rVV10 without spin–orbit coupling or phonons, as the bare bands' conductivity masses, averaged over each edge's carriers at 300 K", "program": "The DFT code and BoltzTraP2 26.3.1"}, "notes": ["A carrier's mass is the harmonic mean over directions.", "The distance to the next band is the least at one k-point, among the states within 0.1 eV of the edge.", "Coordinates of k are in the reciprocal axes of the conventional cell."], "caution": "Some of these results are doubtful; see the notes after them.", "structure": {"cell": {"a": 6.462, "b": 4.273, "c": 7.392, "beta": 100.64}, "sites": [["La", "1a", 0, 0, 0], ["La", "1b", 0.2775, 0.5, 0.6537], ["Se", "1a", 0.352, 0, 0.3645], ["Se", "1a", 0.9955, 0, 0.4082], ["Se", "1b", 0.6612, 0.5, 1.001], ["Se", "1b", 0.7599, 0.5, 0.7047], ["F", "1a", 0.2635, 0, 0.8008], ["F", "1b", 0.1669, 0.5, 0.9832]], "relaxed_in": "r²SCAN+rVV10", "starting_structure": "a calculated one from the Alexandria database"}, "values": {"electron_mass_mₑ": 0.4, "electron_masses_by_direction_mₑ": {"at 18° from [10−1]": 0.25, "along b": 0.54, "at 10° from [101]": 0.6}, "electron_density_of_states_mass_mₑ": 0.41, "effective_density_of_conduction_states_at_300_K_per_cm3": 6.5e+18, "conduction_bottom_at": "zone-boundary point k = (0.5, 0, −0.5)", "distance_to_the_next_conduction_band_eV": 1.39, "hole_mass_mₑ": 0.71, "hole_masses_by_direction_mₑ": {"along b": 0.36, "at 17° from c": 1.1, "at 17° from the normal to the bc plane": 1.7}, "hole_density_of_states_mass_mₑ": 0.82, "effective_density_of_valence_states_at_300_K_per_cm3": 1.9e+19, "valence_top_at": "zone-boundary point k = (0.5, 0, −0.5)", "distance_to_the_next_valence_band_eV": 0.92}, "ground_state": {"method": "r²SCAN+rVV10", "program": "dft", "energy_above_hull_meV_per_atom": 114, "magnetic_order": "none"}, "notes_on_the_results": {"notes": ["The gap of these bands, 0.70 eV, is well under HSE06's with spin–orbit coupling, 1.33, so a light band's mass is probably too light.", "The remaining notes are on the crystal's structure and ground state.", "At its size, the gap in r²SCAN+rVV10 is typically 20 to 40% too narrow, by our tests, and can be under half the real one."], "on_the_method": {"known_error": "These bands' gap is far from HSE06's, which our tests don't cover, and a light band's mass can then be off by a factor of two or more."}}, "run_times": {"this_property": ["r²SCAN+rVV10 single point with band energies, 6 runs (8 atoms, 120 k-points): from 10 s (bands at 77 k-points) to 17 s (bands at 320 k-points) on 16 vCPUs (AMD EPYC), summing to 79 s.", "BoltzTraP2, band interpolation and Boltzmann transport (8 atoms, 2 bands, 589 irreducible k-points): 43 s on 4 vCPUs (AMD EPYC).", "Together these used 24 vCPU-minutes."]}}